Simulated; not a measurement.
{"formula": "La6Ge2TeSe3", "space_group": "C2/m", "property": "optical response and colour of a metal", "method": {"name": "r²SCAN+rVV10", "program": "dft", "known_error": "In our tests on 21 metals, its reflectance near 633 nm missed the measured one by 4 percentage points in the median, but by 19 to 28 in copper, TiN and AuAl₂, and in an earlier test by 38 in VN."}, "notes": ["The spectrum is that of independent particles, without local fields or spin–orbit coupling. The free electrons' damping isn't calculated, but taken as 0.1 eV. The transitions between bands are smeared by 0.1 eV, and their lifetimes, which would smooth peaks and dips, are left out.", "A reflectance is a flat surface's at normal incidence, and the colour is that of its mirror reflection in daylight. They and ε are means over polarisations. The film is free-standing and has that mean ε, and the sunlight is AM1.5G. The sphere is far smaller than the wavelength, and a value for a range is a mean over photon energy.", "r²SCAN+rVV10 misplaces the f levels of La, so the transitions from or to them are unreliable.", "The lowest plasmon is taken as the first energy at which ε₁ rises through zero with an ε₂ under 2, or under 5 if that zero is sharp. The strongest peak of energy loss can lie far higher. Over 8 eV ε₁ often grazes zero, so the plasmon can be many eV wide, and another zero could have counted. Its energy hasn't been tested against measurement."], "values": {"unscreened_plasma_energy_of_free_electrons_eV": 3.2, "least_unscreened_plasma_energy_over_polarisations_eV": 3.0, "polarisation_of_plasmon_and_onset": "in the direction in which the crystal conducts best", "lowest_plasmon_eV": 11.72, "interband_onset_eV": null, "reflectance_percent": {"450 nm": 29, "550 nm": 28, "633 nm": 31, "650 nm": 31}, "permittivity_at_633_nm": {"ε1": 4.7, "ε2": 7.3}, "interband_ε2": {"0.5 eV": 12, "0.75 eV": 3.6, "1 eV": 3.9, "1.25 eV": 7.2, "1.5 eV": 8.2, "2 eV": 7.1, "3 eV": 6.4, "5 eV": 8.6}, "colour_CIELAB": {"L*": 60, "a*": 2, "b*": 0, "C*": 2}, "sunlight_absorbed_by_an_opaque_piece_percent": 65, "daylight_through_a_10_nm_film_percent": 52, "width_of_hyperbolic_range_eV": 0.0, "absorption_of_a_small_sphere_in_water_um2_per_um3": {"400 to 700 nm": 15, "700 to 1350 nm": 9.3}, "mean_interband_ε2_from_800_to_2500_nm": 6.0}, "structure": {"cell": {"a": 19.111, "b": 4.404, "c": 8.797, "beta": 102.56}, "sites": [["La", "4i", 0.1693, 0, 0.5782], ["La", "4i", 0.1721, 0, 0.0971], ["La", "4i", 0.4951, 0, 0.7345], ["Ge", "4i", 0.334, 0, 0.668], ["Te", "2a", 0, 0, 0], ["Se", "2c", 0, 0, 0.5], ["Se", "4i", 0.3364, 0, 0.1655]], "relaxed_in": "r²SCAN+rVV10", "starting_structure": "a calculated one from the Alexandria database"}, "ground_state": {"method": "r²SCAN+rVV10", "program": "dft", "energy_above_hull_meV_per_atom": 28, "magnetic_order": "none"}, "notes_on_the_results": {"notes": ["The free electrons' plasma energy is 3.20 eV (3.4 along b, 3.2 at 3° from a and 3.0 nearly perpendicular to the ab plane). The plasmon is given for light polarised in the direction in which the crystal conducts best. That polarisation's ε₁ first rises through zero at 0.96 eV, but with an ε₂ of 4.9 that is too damped to count as a plasmon. With such a loss a zero counts only if its width is under a fifth of its energy, and this one's width is 0.29 eV, which depends on the assumed damping. The lowest zero that is sharp, or has little loss, is the plasmon at 11.72 eV.", "Up to 8 eV, the mean ε₂ of the transitions between bands has local peaks of 8.2 at 1.5 eV and 8.7 at 4.9 eV. For light polarised in the direction in which the crystal conducts best, the ε₂ of the transitions between bands is already over 1 at 0.3 eV, the lowest energy that is looked at, so no onset is given. A clear window, in which it stays under 1 just above the plasmon, is looked for only where the plasmon lies under 5 eV.", "Between 0.5 and 5 eV, a small sphere of it in water absorbs with its most prominent peak at 0.87 eV, where its cross-section for each volume is 20 μm² per μm³ and ε is −3.9 + 4.2i for the polarisation that absorbs most. By 5 eV that cross-section has risen further, to 40. The sphere's plasmon needs ε₁ near −3.5 and a small ε₂.", "From 6.42 eV to 6.77 eV, ε₁ is negative for one polarisation and positive for another, and that is the widest of several such stretches. But to count as hyperbolic it has to be larger in size than ε₂ in both, and no such range is 0.05 eV wide. Within that stretch it comes nearest at 6.62 eV, where ε is −0.79 + 7.4i along b and 0.82 + 7.6i at 33° from a."]}, "run_times": {"this_property": ["r²SCAN+rVV10 single point with independent-particle optics (12 atoms, 200 k-points, 100-point k-mesh for the optics, 250 bands, k·p interpolation between the k-points): 3.2 min on 16 vCPUs (Intel Xeon)."]}}